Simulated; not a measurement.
{"material": "amorphous SiO₂/largely crystalline HfO₂ with an oxide layer of 75% Dy and 25% Sc", "family": "dipole layers between amorphous silica and largely crystalline hafnia", "design": {"dopant": "Sc", "codopant": "Dy", "share": 75}, "added_cations_1e14_per_cm2": {"Dy": 5.44, "Sc": 1.81}, "method": "Learned potentials made this structure. NEP89 quenched the two films, and PET-MAD relaxed them, and then, with every mass set to 25 u, melted the middle of the stack at 5000 K, held it at 3200 K for 4.5 ps, cooled it to 1400 K in 9 ps and then to 100 K, and relaxed it. r²SCAN in our DFT code at 500 eV (PAW, Γ point, dipole correction) then relaxed it for up to 12 steps, towards 0.12 eV/Å. Atoms tagged 0 stayed where the potentials put them, and those tagged 2 moved as one body. The undoped stacks' and crystalline oxides' values were calculated beforehand in our DFT code, with the same PAW files. A threshold shift is the vacuum step of a blank, which is the same stack with a layer of HfO₂, less this stack's. The learned potential is poor for open 4f shells, so it melted Y in place of Dy, and only the DFT relaxation tells the two apart. There Dy is trivalent, with its 4f electrons held in the core, so their levels are left out of the gap.", "check_against_measurements": "This method missed its check: for six elements, differences between mean shifts were 0.32 V off, where 0.25 was allowed and predicting no change gives 0.44. That supports a large change's direction, and not its size. The other quantities are unchecked. Measured with Dy alone, in other stacks: about −0.25 V from a 1 nm cap, of which an unknown share reached the interface (Van Elshocht et al., Journal of Vacuum Science and Technology B 27, 209, 2009). Measured with Sc alone, in other stacks: −0.05 V for a whole film of its oxide, with fixed charge taken out (Adachi et al., ECS Transactions 11(4), 157, 2007).", "limits": "There is no silicon channel, gate metal or fixed charge, and the layer was put at the interface by hand. The potentials have no explicit long-range electrostatics. PET-MAD's energies favour large dipoles more than r²SCAN's do, so it probably exaggerates differences between layers. The slab's free faces can set its gap. The melt's height is fixed by an assumed volume for each oxide, which the added thickness mostly repeats.", "note": "This is one small glass. Its step scatters from glass to glass by 0.6 to 1.2 V, depending on the layer, so only the mean of many is a prediction. A state's shares are as our DFT code divides it among the atoms, and another division would give other shares.", "caution": "Some of these results are doubtful; see the notes after them.", "zero_of_the_shifts": "The blank only adds HfO₂ to HfO₂, which should shift nothing, yet its vacuum step lies 0.26 ± 0.05 V from that of the stack with no layer, for an unknown cause. So the zero of these shifts is unsure by about that much, and those from the blank were mostly more negative than the measured ones.", "threshold_shift_of_all_cells_V": {"mean": -0.432, "standard_error": 0.078, "cells": 127, "mean_from_the_stack_with_no_layer": -0.169}, "r2SCAN": {"vacuum_step_hafnia_less_silica_eV": -1.308, "slab_gap_eV": 3.996, "highest_filled_state_shares": {"Si": 0.02, "O": 0.95, "Hf": 0.0, "Dy": 0.03, "Sc": 0.0}, "lowest_empty_state_shares": {"Si": 0.0, "O": 0.4, "Hf": 0.6, "Dy": 0.0, "Sc": 0.0}, "threshold_shift_V": -0.172, "largest_force_left_eV_per_angstrom": 0.101, "dopants": {"Dy": {"effective_coordination_number": 5.51, "oxygen_bond_angstrom": 2.264, "share_of_its_oxygens_on_Si": 0.46, "share_of_its_oxygens_on_Hf": 0.42}, "Sc": {"effective_coordination_number": 4.98, "oxygen_bond_angstrom": 2.06, "share_of_its_oxygens_on_Si": 0.5, "share_of_its_oxygens_on_Hf": 0.4}}, "Si_O_Si_bridges": 42, "oxygens_on_one_Si": 12, "O_O_bonds": 0}, "structure_from_the_learned_potentials": {"cell_angstrom": [10.5, 10.5, 29.0], "elements": "Si O Si O O O O O O Si O O Si O O O Si O O O Si O O O Si O O O O O Si O Si Si Si Si Si Si O O O O O Si Si O O O Si O O Si O Si Si O O Si O Si O O O O Si O O O O O Si O O Hf O O O O O O O O Hf Hf O Hf O O Hf O O O O O O O O O Hf Hf Hf Hf Hf Hf Hf O Hf O O O O O Hf Hf Hf Hf O O O Hf O O O Hf O O O Hf O O O O O Hf Hf O O O O Hf O Hf O O O Dy Dy O Dy Dy O O O O O O Dy O O O Sc Sc O Dy", "tags": "00101001100001000111111100000101000011100011011011010110011001000110111021122122111211212121211222121211122111121121221122221122221212211212122111111111111111111111", "positions_angstrom": [[4.132, 8.754, 5.897], [2.688, 8.373, 5.195], [0.532, 0.959, 13.876], [7.721, 10.191, 6.258], [5.266, 6.746, 11.736], [3.812, 10.216, 6.505], [1.936, 1.716, 6.015], [4.108, 2.267, 10.273], [2.359, 0.027, 10.421], [5.612, 3.394, 6.609], [0.353, 2.418, 8.105], [10.269, 0.332, 6.611], [8.254, 7.881, 8.432], [9.544, 2.957, 10.289], [8.756, 3.938, 7.867], [3.432, 5.638, 8.315], [9.342, 2.672, 8.698], [2.689, 3.997, 14.424], [1.387, 8.228, 11.689], [6.618, 1.935, 10.3], [2.618, 9.065, 11.078], [8.788, 0.634, 11.192], [4.856, 10.261, 9.747], [1.466, 6.222, 9.964], [0.407, 1.832, 6.567], [3.043, 1.366, 8.284], [9.001, 9.326, 8.415], [4.945, 4.82, 6.185], [0.233, 7.231, 5.516], [1.986, 0.442, 13.424], [9.237, 6.753, 5.955], [3.278, 8.024, 9.93], [8.638, 3.799, 6.24], [2.546, 6.866, 8.94], [3.883, 5.871, 6.76], [1.753, 7.31, 6.042], [0.955, 6.652, 11.456], [7.264, 1.216, 11.6], [4.476, 1.09, 14.022], [9.83, 2.774, 5.739], [2.514, 5.866, 5.865], [5.71, 3.415, 8.213], [0.674, 5.614, 15.15], [1.973, 5.415, 14.147], [7.04, 8.724, 6.039], [3.638, 9.439, 15.065], [2.991, 6.609, 14.437], [8.46, 1.379, 8.22], [5.485, 2.99, 9.793], [0.118, 2.057, 12.711], [4.424, 7.41, 6.785], [8.284, 6.898, 11.356], [5.634, 8.903, 5.235], [5.899, 5.288, 11.839], [9.394, 2.107, 11.679], [9.16, 6.843, 7.578], [8.917, 5.226, 5.527], [3.638, 0.801, 9.688], [7.778, 7.292, 9.84], [3.354, 1.25, 6.716], [6.888, 8.104, 7.56], [9.847, 6.688, 11.392], [7.098, 3.296, 5.943], [4.581, 2.198, 6.204], [8.854, 0.055, 7.37], [1.433, 5.624, 12.585], [6.551, 0.014, 12.387], [1.863, 7.658, 7.662], [7.565, 5.564, 11.932], [5.591, 4.391, 10.554], [3.435, 10.354, 13.746], [8.114, 7.74, 5.292], [9.087, 1.64, 23.751], [6.712, 1.576, 18.197], [2.706, 5.204, 20.118], [6.278, 1.638, 23.801], [9.088, 5.143, 23.748], [7.994, 8.679, 20.189], [1.348, 3.389, 21.989], [3.843, 8.639, 23.752], [0.026, 5.107, 20.015], [0.266, 8.611, 16.453], [1.315, 8.695, 18.196], [10.382, 10.387, 23.378], [10.497, 1.674, 19.999], [4.028, 3.435, 19.713], [3.838, 1.645, 23.747], [2.673, 6.963, 18.008], [7.715, 1.64, 22.278], [0.092, 0.153, 18.016], [3.879, 6.888, 21.792], [2.723, 3.38, 18.18], [9.094, 8.641, 23.751], [8.821, 7.653, 14.528], [6.033, 8.145, 15.1], [3.835, 5.143, 23.752], [6.277, 5.138, 23.802], [3.873, 3.396, 21.792], [9.816, 6.73, 15.965], [5.132, 6.889, 23.378], [6.7, 8.673, 18.597], [2.467, 5.141, 22.276], [9.207, 3.412, 19.661], [9.302, 6.824, 19.669], [4.077, 6.927, 19.581], [6.598, 3.39, 21.988], [10.385, 6.89, 23.373], [0.193, 3.399, 18.151], [5.427, 5.304, 15.918], [7.974, 10.382, 18.132], [7.959, 1.596, 20.123], [9.124, 3.388, 21.794], [1.37, 5.052, 18.543], [1.375, 1.697, 18.534], [7.715, 5.14, 22.277], [4.021, 10.333, 19.596], [9.127, 10.388, 21.794], [1.028, 5.14, 23.799], [8.01, 5.187, 20.069], [9.326, 10.456, 19.699], [1.028, 1.638, 23.805], [6.284, 8.641, 23.803], [6.601, 10.389, 21.986], [5.127, 3.39, 23.376], [7.839, 10.389, 15.352], [2.7, 1.589, 20.133], [6.603, 6.891, 21.991], [5.135, 10.388, 23.376], [1.351, 10.39, 21.989], [3.878, 10.386, 21.795], [10.47, 8.631, 19.659], [9.128, 6.891, 21.791], [8.047, 7.191, 18.092], [2.47, 8.641, 22.278], [2.464, 1.64, 22.278], [2.584, 10.383, 18.15], [5.811, 2.048, 16.484], [1.354, 6.891, 21.984], [7.962, 2.466, 12.458], [10.378, 3.388, 23.378], [7.779, 3.285, 18.178], [7.72, 8.64, 22.279], [1.034, 8.638, 23.801], [2.733, 8.623, 20.05], [8.237, 5.506, 16.004], [4.671, 3.413, 14.815], [6.783, 5.3, 17.698], [5.674, 4.576, 13.27], [4.17, 7.339, 15.941], [5.658, 8.79, 11.161], [5.177, 1.763, 19.485], [0.42, 1.367, 15.44], [5.131, 5.011, 19.328], [5.25, 8.675, 20.024], [7.653, 8.142, 12.15], [0.103, 6.548, 17.976], [5.665, 10.438, 15.561], [5.419, 10.174, 17.906], [5.38, 7.223, 17.986], [10.018, 10.181, 13.859], [9.733, 10.376, 16.081], [8.236, 9.391, 13.651], [3.72, 9.387, 12.32], [6.944, 6.28, 14.429]]}, "structure_after_r2SCAN": {"cell_angstrom": [10.5, 10.5, 29.0], "elements": "Si O Si O O O O O O Si O O Si O O O Si O O O Si O O O Si O O O O O Si O Si Si Si Si Si Si O O O O O Si Si O O O Si O O Si O Si Si O O Si O Si O O O O Si O O O O O Si O O Hf O O O O O O O O Hf Hf O Hf O O Hf O O O O O O O O O Hf Hf Hf Hf Hf Hf Hf O Hf O O O O O Hf Hf Hf Hf O O O Hf O O O Hf O O O Hf O O O O O Hf Hf O O O O Hf O Hf O O O Dy Dy O Dy Dy O O O O O O Dy O O O Sc Sc O Dy", "tags": "00101001100001000111111100000101000011100011011011010110011001000110111021122122111211212121211222121211122111121121221122221122221212211212122111111111111111111111", "positions_angstrom": [[4.132, 8.754, 5.897], [2.688, 8.373, 5.195], [0.711, 1.39, 13.828], [7.721, 10.191, 6.258], [5.309, 6.861, 11.67], [3.812, 10.216, 6.505], [1.936, 1.716, 6.015], [4.116, 2.316, 10.279], [2.33, 0.082, 10.35], [5.612, 3.394, 6.609], [0.353, 2.418, 8.105], [10.269, 0.332, 6.611], [8.254, 7.881, 8.432], [9.507, 3.004, 10.278], [8.756, 3.938, 7.867], [3.432, 5.638, 8.315], [9.342, 2.672, 8.698], [2.549, 4.119, 14.324], [1.398, 8.309, 11.661], [6.638, 2.002, 10.296], [2.613, 9.126, 10.996], [8.815, 0.757, 11.404], [4.868, 10.334, 9.682], [1.542, 6.215, 10.04], [0.407, 1.832, 6.567], [3.043, 1.366, 8.284], [9.001, 9.326, 8.415], [4.945, 4.82, 6.185], [0.233, 7.231, 5.516], [2.088, 0.884, 13.19], [9.237, 6.753, 5.955], [3.276, 8.072, 9.878], [8.638, 3.799, 6.24], [2.546, 6.866, 8.94], [3.883, 5.871, 6.76], [1.753, 7.31, 6.042], [0.907, 6.752, 11.45], [7.237, 1.37, 11.648], [4.543, 1.396, 13.675], [9.83, 2.774, 5.739], [2.514, 5.866, 5.865], [5.71, 3.415, 8.213], [0.878, 5.883, 15.455], [1.916, 5.579, 14.156], [7.04, 8.724, 6.039], [3.695, 9.762, 14.805], [3.026, 6.722, 14.159], [8.46, 1.379, 8.22], [5.484, 3.039, 9.782], [0.108, 2.478, 12.739], [4.424, 7.41, 6.785], [8.272, 7.015, 11.252], [5.634, 8.903, 5.235], [5.924, 5.392, 11.731], [9.372, 2.314, 11.744], [9.16, 6.843, 7.578], [8.917, 5.226, 5.527], [3.64, 0.856, 9.68], [7.673, 7.245, 9.76], [3.354, 1.25, 6.716], [6.888, 8.104, 7.56], [9.835, 6.884, 11.146], [7.098, 3.296, 5.943], [4.581, 2.198, 6.204], [8.854, 0.055, 7.37], [1.088, 5.797, 12.721], [6.54, 0.134, 12.384], [1.863, 7.658, 7.662], [7.594, 5.697, 11.894], [5.625, 4.478, 10.467], [3.481, 10.678, 13.499], [8.114, 7.74, 5.292], [9.015, 2.057, 23.227], [6.734, 1.942, 17.756], [2.626, 5.58, 19.549], [6.206, 2.054, 23.277], [9.016, 5.559, 23.224], [7.935, 9.082, 19.668], [1.276, 3.806, 21.465], [3.771, 9.055, 23.228], [-0.018, 5.468, 19.409], [0.224, 8.987, 16.067], [1.323, 9.082, 17.832], [10.31, 10.804, 22.853], [10.459, 2.115, 19.398], [3.949, 3.828, 19.189], [3.766, 2.062, 23.223], [2.795, 7.397, 17.493], [7.643, 2.056, 21.754], [0.185, 0.429, 17.665], [3.807, 7.305, 21.268], [2.776, 3.776, 17.549], [9.022, 9.057, 23.227], [8.978, 7.867, 14.13], [6.106, 8.42, 14.868], [3.763, 5.559, 23.228], [6.205, 5.555, 23.278], [3.801, 3.812, 21.268], [9.77, 7.115, 15.752], [5.06, 7.306, 22.854], [6.716, 9.054, 18.069], [2.395, 5.557, 21.752], [9.24, 3.812, 19.136], [9.341, 7.243, 19.21], [4.084, 7.307, 19.102], [6.526, 3.806, 21.464], [10.313, 7.306, 22.849], [0.195, 3.796, 17.573], [5.429, 5.621, 15.639], [8.073, 10.798, 17.58], [7.908, 1.963, 19.632], [9.052, 3.805, 21.27], [1.372, 5.435, 17.868], [1.372, 2.098, 17.861], [7.643, 5.556, 21.753], [4.02, 10.764, 19.07], [9.055, 10.804, 21.27], [0.956, 5.556, 23.275], [7.962, 5.645, 19.543], [9.335, 10.864, 19.23], [0.956, 2.055, 23.281], [6.212, 9.057, 23.279], [6.529, 10.805, 21.461], [5.055, 3.806, 22.851], [7.966, 10.594, 14.887], [2.629, 2.032, 19.568], [6.531, 7.307, 21.467], [5.063, 10.804, 22.852], [1.279, 10.806, 21.465], [3.806, 10.803, 21.27], [10.449, 9.058, 19.316], [9.056, 7.307, 21.267], [8.216, 7.64, 17.508], [2.398, 9.057, 21.754], [2.392, 2.056, 21.754], [2.658, 10.773, 17.613], [5.905, 2.352, 16.014], [1.282, 7.308, 21.459], [7.906, 2.664, 12.447], [10.306, 3.805, 22.854], [7.793, 3.657, 17.709], [7.648, 9.056, 21.755], [0.962, 9.054, 23.276], [2.684, 9.03, 19.558], [8.282, 5.788, 15.678], [4.622, 3.698, 14.685], [6.825, 5.674, 17.377], [5.691, 4.689, 13.138], [4.179, 7.658, 15.605], [5.655, 8.912, 11.109], [5.135, 2.171, 18.967], [0.662, 1.741, 15.416], [5.102, 5.394, 18.92], [5.213, 9.091, 19.491], [7.68, 8.329, 11.953], [0.261, 7.131, 17.689], [5.824, 10.728, 15.071], [5.502, 10.575, 17.432], [5.484, 7.544, 17.586], [10.249, 10.583, 13.769], [9.733, 10.71, 15.827], [8.552, 9.672, 13.254], [3.718, 9.549, 12.195], [6.961, 6.551, 14.166]]}, "notes_on_the_results": {"known_limit": "Where our DFT code holds a lanthanide's 4f shell in the core, it uses pslibrary's PAW files with an added f projector. That projector was set by agreement with VASP, so a repeat in VASP isn't wholly independent. "}, "run_times": ["melt and quench of 2 cells with the learned potential PET-MAD, 64 runs (164 atoms): 2,870 to 5,125 s each on 4 vCPUs (AMD EPYC).", "r²SCAN relaxation in our DFT code, 128 runs (164 atoms): 122 to 1,159 s each on 16 vCPUs (AMD EPYC, Intel Xeon).", "HSE06 single point in our DFT code, 4 runs (164 atoms): 461 to 818 s each on 16 vCPUs (AMD EPYC, Intel Xeon)."]}